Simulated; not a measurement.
{"formula": "LiGaO2", "space_group": "Pna2_1", "property": "an insulator's quasiparticle gap, as photoemission measures it", "method": {"name": "G₀W₀, starting from the crystal as relaxed in r²SCAN", "program": "dft", "settings": {"start": "PBE"}, "as_run": ["G₀W₀ from PBE, by the DFT code, on the structure that r²SCAN relaxed in the DFT code, with the screening's full dependence on frequency and without spin–orbit coupling or phonons."], "by_quantity": ["band gap, least direct gap: G₀W₀ from PBE"], "in_general": "One step of many-body perturbation theory corrects a starting functional's band edges for screened exchange and correlation. Excitons, phonons and spin–orbit coupling, which usually lower absorption edges, are left out. Started from r²SCAN it averaged 0.1 eV above 24 simple solids' measured gaps, and started from HSE06 0.3, scattering by 0.2. From r²SCAN, shallow filled d levels left gaps too narrow, by 1.4 eV in CuCl and 0.5 in ZnO, probably partly because our basis is incomplete. The DFT code calculates the quasiparticle levels. Our own scripts extrapolate them in plane waves and k-points, interpolate the corrections onto the crystal's denser bands, and for heavy atoms may estimate spin–orbit coupling from its effect in r²SCAN.", "caveats": ["One step of GW depends on its start. From PBE it usually leaves gaps too narrow, most with shallow filled d levels, or where it more than doubles PBE's gap."]}, "notes": ["G₀W₀ from PBE, by the DFT code, on the structure that r²SCAN relaxed in the DFT code, with the screening's full dependence on frequency and without spin–orbit coupling or phonons."], "values": {"band_gap_by_G₀W₀_from_PBE_in_eV": 5.85, "least_direct_gap_by_G₀W₀_from_PBE_in_eV": 5.85, "excess_of_the_least_direct_gap_over_the_band_gap_by_G₀W₀_from_PBE_in_eV": 0}, "structure": {"cell": {"a": 5.394, "b": 6.35, "c": 5.007}, "sites": [["Li", "4a", 0.0821, 0.1243, 0], ["Ga", "4a", 0.0828, 0.6261, -0.0042], ["O", "4a", 0.07, 0.6133, 0.6258], ["O", "4a", 0.0911, 0.1374, 0.6053]], "relaxed_in": "r²SCAN", "starting_structure": "a measured one from the Crystallography Open Database"}, "notes_on_the_results": {"notes": ["Band gap by G₀W₀: 5.85 eV, direct, at Γ.", "In PBE, G₀W₀'s two edge states lie 3.42 eV apart. With bare exact exchange in place of PBE's exchange and correlation they would lie 13.2 eV apart, so screening takes back 7.3 eV. The quasiparticles' weights Z are 0.77 at the top and 0.83 at the bottom.", "Convergence: 32 k-points, with the screening and the empty bands cut off at 100 eV, give an unconverged 5.42 eV. Extrapolating the mesh, from 16 and 32 points, changes that by −0.01 eV. Extrapolating the basis, by runs with harder PAW files and cutoffs of up to 260 eV on a coarser mesh, and by a remainder that is fitted to higher cutoffs in small cells, changes it by +0.44 eV. The numerical error is about ±0.08 eV, mostly from the basis.", "Spin–orbit coupling changes r²SCAN's gap by under 0.02 eV."], "on_the_method": {"caveats": ["The numerical error is about ±0.08 eV, mostly from the basis."], "uncertainty_of_the_calculation": {"band gap": "0.08 eV"}}}, "run_times": {"this_calculation": ["G₀W₀@PBE quasiparticle energies with their ground state, 5 runs (16 atoms): from 69 s (4 k-points, 445 bands, 100 eV screening cutoff) to 17 min (32 k-points, 445 bands, 100 eV screening cutoff) on 4 vCPUs (Intel Xeon), summing to 35 min.", "G₀W₀@PBE quasiparticle energies with their ground state (16 atoms, 4 k-points, 1,705 bands, 260 eV screening cutoff): 3.8 min on 16 vCPUs (AMD EPYC).", "r²SCAN single point with band energies, 2 runs (16 atoms, 54 k-points): 6 s (bands at 7 k-points) and 9 s (bands at 1 k-point) on 4 vCPUs.", "r²SCAN+SOC single point with band energies (16 atoms, 54 k-points, with a search for the band edges over many further k-points): 62 s on 16 vCPUs (AMD EPYC).", "Together these used 3.7 vCPU-hours."]}}